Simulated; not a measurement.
{"formula": "AuO", "space_group": "C2/c", "property": "lattice thermal conductivity", "of": {"temperature_K": 600}, "method": {"name": "the phonons' Boltzmann equation with three-phonon, four-phonon and isotope scattering but none by electrons, and wave-like tunnelling between branches, on forces from r²SCAN", "program": "The DFT code, phono3py 4.13 and FourPhonon 1.3, with our own scripts for the force constants", "known_error": "In our test on six metals, against the lattice's part in published calculations that have the electrons' scattering, three came within 15% and three were about 2 to 4 times too high, and four carbides and nitrides that we checked for their high values were 4 to 9 times too high."}, "notes": ["The conductivity is a mean over directions, for the perfect lattice as it is at 0 K, whether or not that survives to this temperature.", "The force constants were fitted to the forces in 178 randomly displaced supercells, without the long-range forces of Born charges, which need a gap.", "In r²SCAN the crystal has no gap, or one of under 0.1 eV. Heat that electrons carry, which is most of a good metal's, is left out, and so is their scattering of phonons. In our test, InAs, InSb and black phosphorus, whose calculated gaps are under 0.1 eV, came within 13% of their measured conductivities. Cu, TiC and θ-TaN came within 15% of the lattice's part in published calculations that have that scattering, but W was 4 times as high. Al was about 2 to 3.5 times as high as published even without it. TiN, HfN, TaC and NbC, which were checked for their high values, were 4 to 9 times as high as published lattice parts.", "The strongest bonds set the cubic forces' share, which says little of a loosely held atom.", "The carriers' medians are weighted by the heat that each mode carries, and that of the free path needn't be the product of the other two. These medians follow whichever modes still carry the heat, so more scattering can raise them.", "The carriers' speed along a direction is only its part that way, and the figures that name no direction are of the mean.", "Branches are counted from the lowest at each wavevector.", "The phonons' mesh has 1,350 wavevectors, and a listed mode's share of the heat is that of all its equivalent wavevectors together. The modes nearest Γ also stand for the longer waves that the mesh misses, so their shares, and those of the lowest frequencies, depend on the mesh. The four-phonon rates are sampled at random, so the lifetime and share of a mode that is scattered mostly that way can be far off.", "Tunnelling between branches is in the conductivity, and is left out of the shares of the heat and of the medians.", "An element's sites are numbered in the order in which the structure lists them.", "The heat capacity and the diffusivity too are the vibrations' alone.", "The supercells' electrons are smeared by 0.2 eV, which weakens any anomaly that comes from the Fermi surface.", "Wavevectors q are in the reciprocal axes of the conventional cell.", "The values leave out spin–orbit coupling."], "caution": "The crystal's structure or ground state is in some doubt; see the notes after the results.", "structure": {"cell": {"a": 13.022, "b": 3.833, "c": 5.607, "beta": 113.69}, "sites": [["Au", "4a", 0, 0, 0], ["Au", "4c", 0.25, 0.25, 0], ["O", "8f", 0.1661, 0.0949, 0.627]], "relaxed_in": "r²SCAN", "starting_structure": "a calculated one from the Open Quantum Materials Database"}, "values": {"conductivity_W_per_m_K": 6.8, "conductivity_by_axis_W_per_m_K": {"a": 8.0, "b": 3.1, "c": 9.0}, "principal_conductivities_W_per_m_K": [3.1, 8.0, 9.4], "isotopically_pure_conductivity_W_per_m_K": 6.8, "conductivity_in_100_nm_grains_W_per_m_K": 5.3, "conductivity_by_axis_within_one_100_nm_grain_W_per_m_K": {"a": 6.1, "b": 2.3, "c": 7.4}, "frequency_below_which_heat_is_carried_in_100_nm_grains_cm-1": {"50%": 79, "90%": 179}, "percent_of_heat_by_the_lowest_three_branches_in_100_nm_grains": 44, "lattice_thermal_diffusivity_mm2_per_s": 2.8, "isochoric_heat_capacity_MJ_per_m3_K": 2.43, "heat_carriers": {"median_free_path_nm": 18, "median_speed_km_per_s": 1.8, "median_lifetime_ps": 10, "percent_of_heat_capacity_that_carries_half_the_heat": 5.5}, "heat_carriers_along_the_best_direction": {"median_speed_km_per_s": 1.5, "median_lifetime_ps": 9.8, "percent_of_heat_capacity_that_carries_half_the_heat": 3.6}, "heat_carriers_along_the_worst_direction": {"median_speed_km_per_s": 0.98, "median_lifetime_ps": 11, "percent_of_heat_capacity_that_carries_half_the_heat": 2.2}, "frequency_below_which_heat_is_carried_cm-1": {"50%": 66, "90%": 169}, "percent_of_heat_by_frequency_cm-1": {"0 to 20": 10, "20 to 40": 20, "40 to 60": 16, "60 to 80": 11, "80 to 100": 10, "100 to 120": 11, "120 to 140": 5, "140 to 160": 3, "160 to 180": 4, "180 to 200": 3, "over 200": 5}, "percent_of_heat_by_branch": {"1": 16, "2": 18, "3": 18, "4": 6, "5": 7, "6": 9, "7 to 24": 25}, "modes_that_carry_the_most_heat": [{"branch": 3, "at": "q = (1/5, 1/15, 0)", "equivalent_wavevectors": 4, "frequency_cm-1": 27, "speed_km_per_s": 3.9, "lifetime_ps": 42, "percent_of_heat": 1.4}, {"branch": 3, "at": "q = (1/5, 0, 0)", "equivalent_wavevectors": 2, "frequency_cm-1": 24, "speed_km_per_s": 4.2, "lifetime_ps": 63, "percent_of_heat": 1.3}, {"branch": 2, "at": "q = (1/5, 0, 0)", "equivalent_wavevectors": 2, "frequency_cm-1": 10, "speed_km_per_s": 1.8, "lifetime_ps": 330, "percent_of_heat": 1.3}, {"branch": 3, "at": "q = (0, 1/15, 0)", "equivalent_wavevectors": 2, "frequency_cm-1": 13, "speed_km_per_s": 2.2, "lifetime_ps": 180, "percent_of_heat": 1.1}, {"branch": 2, "at": "q = (1/5, 1/15, 0)", "equivalent_wavevectors": 4, "frequency_cm-1": 15, "speed_km_per_s": 2.0, "lifetime_ps": 92, "percent_of_heat": 0.8}, {"branch": 3, "at": "q = (0, 1/15, 1/9)", "equivalent_wavevectors": 4, "frequency_cm-1": 35, "speed_km_per_s": 3.8, "lifetime_ps": 20, "percent_of_heat": 0.7}, {"branch": 2, "at": "q = (1/5, 0, −1/9)", "equivalent_wavevectors": 2, "frequency_cm-1": 14, "speed_km_per_s": 2.4, "lifetime_ps": 70, "percent_of_heat": 0.6}, {"branch": 2, "at": "q = (1/5, 1/15, −1/9)", "equivalent_wavevectors": 4, "frequency_cm-1": 16, "speed_km_per_s": 2.3, "lifetime_ps": 47, "percent_of_heat": 0.6}], "heat_capacity_weighted_anharmonic_linewidth_percent_of_frequency": 1.8, "cubic_forces_at_classical_thermal_displacements_percent_of_harmonic": 21, "four_phonon_percent_of_heat_carrying_phonons_scattering": 15, "tunnelling_percent_of_conductivity": 3}, "ground_state": {"method": "r²SCAN", "program": "dft", "energy_above_hull_meV_per_atom": 4, "magnetic_order": "none"}, "notes_on_the_results": {"notes": ["The direction of the lowest principal value lies along b.", "The conductivity would be 22% higher without four-phonon scattering, and 3% lower in the relaxation-time approximation.", "Our own correction for the longest sound waves, which phono3py's mesh samples poorly, gives 6% of the conductivity.", "The grains' walls are taken to scatter every phonon. The conductivity in grains includes 0.21 W/(m K) of tunnelling, which was calculated again with the walls' scattering added to the modes' widths. The values by axis within one grain include tunnelling.", "By the fitted force constants, the lowest optical mode at Γ is 70 cm⁻¹, moving the atoms mostly along b, with 99% of its kinetic energy on Au (95% on Au1); and the lowest mode of the waves that double the cell, at the zone-boundary point q = (1, 0, 0), is 27 cm⁻¹, moving the atoms mostly along b, with 88% of its kinetic energy on Au (88% on Au2) and 12% on O. Under 40 cm⁻¹ the fit can be off by tens of cm⁻¹, and can hide a weak instability. A mode can be low because its atoms are heavy, so these shares needn't show which atom is held most loosely.", "A separate calculation of its harmonic spectrum, by frozen waves, found no imaginary mode at its own wavevectors.", "The remaining notes are on the crystal's structure and ground state.", "The ground state's bands, in r²SCAN, touch or overlap only slightly, and that functional can close a real gap."]}, "run_times": {"this_property": ["Drawing of randomly displaced supercells: 1 s on 4 vCPUs (Intel Xeon).", "r²SCAN single point, 182 runs: from 10 s (24 atoms, 45 k-points) to 63 s (40 atoms, 80 k-points) on 16 vCPUs (AMD EPYC), summing to 70 min.", "phono3py and FourPhonon, phonon Boltzmann transport with three-phonon scattering and randomly sampled four-phonon processes, after a fit of force constants to given forces (8 atoms, 1,350 three-phonon q-points): 6.5 min on 16 vCPUs (AMD EPYC).", "Together these used 20 vCPU-hours."]}}